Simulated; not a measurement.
{"formula": "Mn2PdO6", "space_group": "P-31m", "property": "effective masses", "method": {"name": "r²SCAN+U+rVV10 without spin–orbit coupling or phonons, as the bare bands' conductivity masses, averaged over each edge's carriers at 300 K", "program": "The DFT code and BoltzTraP2 26.3.1", "known_error": "We have no test on magnets, whose masses depend strongly on the functional and the U."}, "notes": ["A carrier's mass is the harmonic mean over directions.", "The distance to the next band is the least at one k-point, among the states within 0.1 eV of the edge.", "The moments are held in their order, which a real crystal may have lost at 300 K. Another order, even of nearly the same energy, can halve or double a heavy mass.", "These masses can depend strongly on the U, and with the same U two codes differed by a quarter in one of our tests. Real carriers in such a crystal may hop as small polarons, which are left out.", "The remaining notes are on the crystal's structure and ground state.", "In our tests on oxides, the gap in r²SCAN with a U missed measured ones by 0.5 eV on average, and was about as often too wide as too narrow.", "r²SCAN+U+rVV10 can choose the wrong magnetic order, or give one to a crystal that really has none."], "structure": {"cell": {"a": 5.052, "c": 4.375}, "sites": [["Mn", "2c", "1/3", "2/3", 0], ["Pd", "1a", 0, 0, 0], ["O", "6k", 0.3462, 0, 0.2197]], "relaxed_in": "r²SCAN+U+rVV10 (U = 1.7 eV on Mn)", "starting_structure": "a calculated one from the Alexandria database"}, "values": {"electron_mass_mₑ": 1.5, "electron_masses_by_direction_mₑ": {"in the ab plane": 1.2, "along c": 3.5}, "electron_density_of_states_mass_mₑ": 4.0, "effective_density_of_conduction_states_at_300_K_per_cm3": 2e+20, "distance_to_the_next_conduction_band_of_its_spin_eV": 0.0, "hole_mass_mₑ": 1.8, "hole_masses_by_direction_mₑ": {"in the ab plane": 1.7, "along c": 2.1}, "hole_density_of_states_mass_mₑ": 4.4, "effective_density_of_valence_states_at_300_K_per_cm3": 2.3e+20, "distance_to_the_next_valence_band_of_its_spin_eV": 0.19}, "ground_state": {"method": "r²SCAN+U+rVV10", "program": "dft", "energy_above_hull_meV_per_atom": 78, "magnetic_order": "antiferromagnetic"}, "notes_on_the_results": {"notes": ["Two bands of one spin meet at the conduction bottom, to within 5 meV.", "The magnetic cell is twice as large as the crystal's primitive cell. That folds the bands, so the next band can be the same one, brought from another wavevector."]}, "run_times": {"this_property": ["r²SCAN+U+rVV10 single point with band energies, 6 runs (18 atoms, 320 k-points, spin-polarised): from 12 s (bands at 1 k-point) to 42 s (bands at 320 k-points) on 16 vCPUs (AMD EPYC), summing to 2.9 min.", "BoltzTraP2, band interpolation and Boltzmann transport (18 atoms, 18 bands, 422 irreducible k-points): 11 s on 4 vCPUs (Intel Xeon).", "Together these used 47 vCPU-minutes."]}}